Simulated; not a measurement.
{"formula": "BaCu2S2", "space_group": "P-3m1", "property": "relaxed structure and formation energy", "method": {"name": "r²SCAN", "program": "dft", "known_error": "On compounds other than oxides and halides in our tests, it missed measured formation enthalpies by 0.06 eV per atom and volumes by 1.6% on average. Its competing phases and elements may have used any of our builds. Put on one zero, their energies agreed within 0.13 meV per atom in nine of ten, but about one magnetic run in fifty ended in another state."}, "notes": ["A learned potential took the relaxation's first steps, and DFT finished it. No distortion of lower symmetry was looked for, except any that an order of spins or orbitals brings, so the crystal may be unstable against one.", "The hull is built from a list of measured and predicted phases of these elements, in the same method. Most of those were relaxed by a learned potential and then loosely by DFT, which in a few left the potential's cell as it was.", "In our tests the cohesive energies of 22 transition metals missed by 0.4 eV per atom on average, and a compound carries its elements' errors in proportion.", "The formation energy is relative to bcc Ba, fcc Cu and orthorhombic S₈.", "r²SCAN puts Cu's and Ag's filled d levels too high, so such a compound's gap is typically 0.6 to 1.1 eV too narrow, and can close."], "structure": {"cell": {"a": 4.042, "c": 7.097}, "sites": [["Ba", "1a", 0, 0, 0], ["Cu", "2d", "1/3", "2/3", 0.3769], ["S", "2d", "1/3", "2/3", 0.7118]], "relaxed_in": "r²SCAN", "before_relaxation": {"source": "a calculated one from the Open Quantum Materials Database", "space_group": "P-3m1", "cell": {"a": 4.075, "c": 7.107}, "sites": [["Ba", "1a", 0, 0, 0], ["Cu", "2d", "1/3", "2/3", 0.3794], ["S", "2d", "1/3", "2/3", 0.7135]]}}, "values": {"formation_energy_eV_per_atom": -1.038, "energy_above_hull_meV_per_atom": 93, "cohesive_energy_eV_per_atom": 4.18, "band_gap_eV": 1.15, "gap_is_direct": false, "least_direct_gap_eV": 1.24, "density_g_per_cm3": 5.43, "volume_Å3_per_atom": 20.08, "magnetic_order": "none", "dimensions_of_bonding": 3, "is_polar": false, "nearest_neighbours_Å": {"Cu–S": 2.38, "Ba–S": 3.1}, "neighbours": {"Ba": "6 S at 3.10 Å [BaS₆ octahedron, angles 81 to 99°]", "Cu": "4 S (1 at 2.38 and 3 at 2.42 Å) and 3 Cu at 2.92 Å [CuS₄ tetrahedron, angles 105 to 113°]", "S": "4 Cu (1 at 2.38 and 3 at 2.42 Å) and 3 Ba at 3.10 Å"}, "shortest_distances_of_other_pairs_Å": {"Ba–Cu": 3.55}, "lowest_mixture_of_other_formulas": [{"formula": "BaCu3S3", "space_group": "Pm-3n", "share_of_atoms": 0.7, "formation_energy_eV_per_atom": -0.911, "structure_is_from": "Alexandria"}, {"formula": "BaS", "space_group": "Fm-3m", "share_of_atoms": 0.2, "formation_energy_eV_per_atom": -2.428, "structure_is_from": "the Materials Project"}, {"formula": "Cu", "share_of_atoms": 0.1}], "energy_above_that_mixture_meV_per_atom": 86}, "measured": ["Measured on BaCu2S2 (phase not stated): band gap 2.3 eV.", "Measured on BaCu2S2 (α, Pnma): band gap 2.3 eV.", "Measured on BaCu2S2 (Pnma): volume 19.67 Å³/atom (diffraction).", "Measured on BaCu2S2 (Pnma): volume 19.51 Å³/atom (diffraction)."], "notes_on_the_results": {"notes": ["Through its 6 S, Ba shares edges with 6 Ba and 6 Cu, and corners with 12 Cu. Through its 4 S, Cu shares edges with 3 Ba and 3 Cu, and corners with 6 Ba and 6 Cu (Cu–S–Cu 113°).", "The crystal lies 93 meV per atom above another structure of this formula, one from our own calculations in space group P2_1/c. That structure has a formation energy of −1.130 eV per atom and 21.3 Å³ per atom, and is listed with 20 atoms in its primitive cell. On its own mesh of k-points, that structure's gap is 1.4 eV in r²SCAN.", "Another structure of this formula, a measured one (COD 1521193) in space group Pnma, lies 83 meV per atom below the crystal.", "No moments survive from a start with parallel spins.", "The band gap is indirect, from Γ to L. The least direct gap lies at Γ."]}, "run_times": {"relaxation_and_ground_state": ["The learned potential PET-MAD, first guess at the structure, which DFT may not use (5 atoms): 16 s on 4 vCPUs (AMD EPYC).", "r²SCAN single point, 2 runs (5 atoms): 5 s (450 k-points) and 6 s (144 k-points, spin-polarised) on 4 vCPUs (AMD EPYC).", "r²SCAN relaxation (5 atoms, 144 k-points, 5 steps): 9 s on 4 vCPUs (AMD EPYC).", "r²SCAN single point with band energies, 2 runs (5 atoms, 144 k-points): 4 s (bands at 11 k-points) and 6 s (bands at 82 k-points) on 4 vCPUs (AMD EPYC).", "Together these used 3.1 vCPU-minutes."]}}